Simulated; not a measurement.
{"formula": "Cu2Sn", "space_group": "P4/nmm", "property": "relaxed structure and formation energy", "method": {"name": "r²SCAN", "program": "dft", "known_error": "On alloys and other crystals with few anions or none in our tests, it missed measured formation enthalpies by 0.05 eV per atom and volumes by 1.5% on average. Its competing phases and elements may have used one too. Put on one zero, their energies agreed within 0.13 meV per atom in nine of ten, but about one magnetic run in fifty ended in another state."}, "notes": ["A learned potential took the relaxation's first steps, and DFT finished it. No distortion of lower symmetry was looked for, except any that an order of spins or orbitals brings, so the crystal may be unstable against one.", "The values with spin–orbit coupling rest on a further run, with no atom moved. All the others leave it out.", "The hull is built from a list of measured and predicted phases of these elements, in the same method. Most of those were relaxed by a learned potential and then loosely by DFT, which in a few left the potential's cell as it was.", "In our tests the cohesive energies of 22 transition metals missed by 0.4 eV per atom on average, and a compound carries its elements' errors in proportion.", "The states at the Fermi level are averaged over about 0.1 eV.", "A label such as Cu1 counts that element's sites, in the structure's order.", "The formation energy is relative to fcc Cu and grey Sn.", "Our list of phases has no other structure of this formula, so none was compared.", "r²SCAN puts grey tin, the reference for Sn, about 0.1 eV per atom too far below white tin, the metal (against the real difference in Mehl et al., arXiv:2010.07168). So a metal's formation energy can be about 0.1 eV too high for each Sn atom, as our fit to measured intermetallics also finds, with a wide scatter. That changes its energy above the hull only where elemental Sn is a competing phase."], "structure": {"origin_choice": 2, "cell": {"a": 3.9, "c": 6.191}, "sites": [["Cu", "2a", 0.75, 0.25, 0], ["Cu", "2c", 0.25, 0.25, 0.2618], ["Sn", "2c", 0.25, 0.25, 0.6889]], "relaxed_in": "r²SCAN", "before_relaxation": {"source": "a calculated one from the Alexandria database", "space_group": "P4/nmm", "origin_choice": 2, "cell": {"a": 3.925, "c": 6.342}, "sites": [["Cu", "2a", 0.75, 0.25, 0], ["Cu", "2c", 0.25, 0.25, 0.262], ["Sn", "2c", 0.25, 0.25, 0.6845]]}}, "values": {"formation_energy_eV_per_atom": 0.039, "energy_above_hull_meV_per_atom": 39, "cohesive_energy_eV_per_atom": 3.64, "band_gap_eV": 0.0, "states_at_fermi_level_per_eV_per_atom": 0.32, "unenhanced_sommerfeld_coefficient_mJ_per_K2_per_mol_of_atoms": 0.75, "density_g_per_cm3": 8.67, "volume_Å3_per_atom": 15.69, "magnetic_order": "none", "formation_energy_with_spin_orbit_eV_per_atom": 0.041, "band_gap_with_spin_orbit_eV": 0.0, "states_at_fermi_level_with_spin_orbit_per_eV_per_atom": 0.32, "dimensions_of_bonding": 3, "is_polar": false, "nearest_neighbours_Å": {"Cu–Cu": 2.54, "Cu–Sn": 2.64}, "neighbours": {"Cu1": "8 Cu (4 at 2.54 and 4 at 2.76 Å) and 4 Sn at 2.74 Å [cuboctahedron]", "Cu2": "4 Cu at 2.54 Å and 5 Sn (1 at 2.64 and 4 at 2.77 Å)", "Sn": "9 Cu (1 at 2.64, 4 at 2.74 and 4 at 2.77 Å)"}, "shortest_distances_of_other_pairs_Å": {"Sn–Sn": 3.62}, "lowest_mixture_of_other_formulas": [{"formula": "Cu", "share_of_atoms": 0.667}, {"formula": "Sn", "share_of_atoms": 0.333}], "energy_above_that_mixture_meV_per_atom": 39}, "notes_on_the_results": {"notes": ["The relaxed crystal is itself among the listed phases, one from Alexandria.", "No lower state came from starting with parallel spins."]}, "run_times": {"relaxation_and_ground_state": ["The learned potential PET-MAD, first guess at the structure, which DFT may not use (6 atoms): 14 s on 4 vCPUs (AMD EPYC).", "r²SCAN single point, 5 runs (6 atoms): from 3 s (384 k-points, light settings) to 27 s (968 k-points) on 4 vCPUs, summing to 50 s.", "r²SCAN relaxation (6 atoms, 384 k-points, 5 steps): 12 s on 4 vCPUs (Intel Xeon Platinum 8375C).", "r²SCAN single point with band energies (6 atoms, 490 k-points, bands at 233 k-points): 8 s on 4 vCPUs (AMD EPYC 9R45).", "r²SCAN single point with density of states (6 atoms, 216 k-points, 1,728-point k-mesh for the density of states): 18 s on 4 vCPUs (Intel Xeon Platinum 8259CL).", "r²SCAN+SOC single point with density of states (6 atoms, 216 k-points, 1,728-point k-mesh for the density of states): 12 s on 16 vCPUs (AMD EPYC).", "Together these used 10 vCPU-minutes."]}}